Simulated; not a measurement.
{"formula": "GdCoSi2", "space_group": "Cmcm", "property": "magnetic ground state among collinear orders", "method": {"name": "r²SCAN", "program": "dft", "known_error": "On compounds whose moments are Gd's in our tests, it told rightly whether a magnet has a net moment or is an antiferromagnet in 74 of 88, and gave a net moment to 14 of the 68 antiferromagnets. Its competing phases and elements may have used one too. Put on one zero, their energies agreed within 0.13 meV per atom in nine of ten, but about one magnetic run in fifty ended in another state."}, "notes": ["The moments are spins alone, and a site's is that within a sphere whose radius is about 0.4 of its atom's shortest bond.", "r²SCAN can choose the wrong magnetic order in a metal."], "caution": "Some of these results are doubtful; see the notes after them.", "values": {"magnetic_order": "antiferromagnetic", "kind_of_order_is_decided_in_this_method": true, "net_moment_μB_per_formula_unit": 0.0, "site_moments_μB": {"Gd": [7.08, -7.08], "Co": [0.16, -0.16]}, "list_of_orders": [{"order": "the ground state's order (spins opposed in all of the Gd–Gd pairs at 3.98 Å, 3/4 at 4.05 Å and half at 5.40 Å)", "energy_meV_per_magnetic_atom": -12.8}, {"order": "spins opposed in none of the Gd–Gd pairs at 3.98 Å, half at 4.05 Å and all at 5.40 Å", "energy_meV_per_magnetic_atom": -10.4}, {"order": "spins opposed in none of the Gd–Gd pairs at 3.98 Å, all at 4.05 Å and half at 5.40 Å", "energy_meV_per_magnetic_atom": -9.8}, {"order": "spins opposed in none of the Gd–Gd pairs at 3.98 Å, half at 4.05 Å and half at 5.40 Å", "energy_meV_per_magnetic_atom": -9.6}, {"order": "parallel spins", "energy_meV_per_magnetic_atom": 0}]}, "structure": {"cell": {"a": 4.052, "b": 16.2, "c": 3.983}, "sites": [["Gd", "4c", 0, 0.1082, 0.25], ["Co", "4c", 0, 0.3201, 0.25], ["Si", "4c", 0, 0.457, 0.25], ["Si", "4c", 0, 0.75, 0.25]], "relaxed_in": "r²SCAN", "starting_structure": "a calculated one from the Open Quantum Materials Database"}, "ground_state": {"method": "r²SCAN", "program": "dft", "energy_above_hull_meV_per_atom": 0}, "notes_on_the_results": {"notes": ["By their coarse meshes of k-points, the list's energies can be several meV off.", "Spins are opposed in all of the Gd–Gd pairs at 3.98 Å and in half at 4.03 Å.", "This is the lowest state found from eight collinear starts. The list's distances and energies, per Gd, are from rougher runs with fewer k-points, on the structure relaxed from parallel spins. With the two compared states relaxed and with the full k-points, this state lies 12.2 meV per Gd below parallel spins. The list leaves out further states, from −8.5 up."]}}